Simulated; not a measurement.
{"formula": "RbNpTeSe", "space_group": "R3m", "property": "band gap", "method": {"name": "HSE06, without phonons or spin–orbit coupling", "program": "dft", "known_error": "We have no test on such magnets, and in our tests on four magnetic dioxides of actinides HSE06 missed the measured gap by 0.3 eV on average."}, "notes": ["Whether the gap is direct is judged in the zone of the magnetic cell, which is 4 times as large as the crystal's primitive cell and folds its bands.", "Spin–orbit coupling, which is left out, splits a partly filled f shell, and may change this gap markedly.", "The remaining notes are on the crystal's structure and ground state.", "A partly filled 5f shell has several states in r²SCAN, and a calculation can end in one that is up to 0.1 eV per atom above the lowest, with another gap and another ranking of the magnetic orders.", "The ground state's moments on neptunium are the spins alone, without the orbital moments that spin–orbit coupling brings. The real moments on neptunium, and their order, may be quite different, or they may vanish.", "r²SCAN puts the filled 5f levels of neptunium too high and the empty ones too low, so the real gap may be much wider than r²SCAN's.", "r²SCAN+rVV10 can choose the wrong magnetic order, or give one to a crystal that really has none."], "caution": "The crystal's structure or ground state is in some doubt; see the notes after the results.", "structure": {"cell": {"a": 4.443, "c": 24.89}, "sites": [["Rb", "3a", 0, 0, 0], ["Np", "3a", 0, 0, 0.1782], ["Te", "3a", 0, 0, 0.7706], ["Se", "3a", 0, 0, 0.5726]], "relaxed_in": "r²SCAN+rVV10", "starting_structure": "a calculated one from the Alexandria database"}, "values": {"band_gap_eV": 1.82, "gap_type": "direct", "least_direct_gap_eV": 1.82, "band_gap_with_spin_orbit_eV": null}, "ground_state": {"method": "r²SCAN+rVV10", "program": "dft", "energy_above_hull_meV_per_atom": 28, "band_gap_eV": 0.95, "band_gap_with_spin_orbit_eV": 0.82, "magnetic_order": "antiferromagnetic"}, "notes_on_the_results": {"notes": ["HSE06 with spin–orbit coupling isn't set up here for magnets. The change that the coupling makes in r²SCAN+rVV10 would leave a gap of 1.69 eV, but what it does to this partly filled shell there needn't hold in HSE06.", "The remaining notes are on the crystal's structure and ground state.", "In its magnetic order, a distortion shifts atoms by up to 0.01 Å, which is averaged out in the structure that is given."]}, "run_times": {"this_property": ["HSE06 single point with band energies, with its SCF unconverged, 2 runs (16 atoms, 15 k-points, bands at 5 k-points, spin-polarised): 2.0 to 4.7 min each on 16 vCPUs.", "PBEsol+U single point, 2 runs (16 atoms, 12 k-points, spin-polarised): 51 s to 14 min each on 4 vCPUs (Intel Xeon).", "PBEsol+U search for the lowest filling of the orbitals (16 atoms, 12 k-points, spin-polarised, light settings): 16 min on 4 vCPUs (Intel Xeon).", "HSE06 single point with band energies (16 atoms, 15 k-points, bands at 5 k-points, spin-polarised): 44 min on 32 vCPUs (Intel Xeon).", "Together these used 27 vCPU-hours."]}}